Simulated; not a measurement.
{"formula": "Sr3NiIr2O9", "space_group": "P-3m1", "property": "Bader charges", "method": {"name": "r²SCAN+U (U = 2.4 eV on Ni), with Bader's analysis of the density", "program": "our DFT code", "known_error": "In our tests on over 100 crystals, our DFT code's and VASP's mean charges of an element differed by 0.01 e in the median, and by about 0.3 e at most, in perchlorates, where our DFT code's match a calculation with all the electrons."}, "notes": ["A Bader charge is not an oxidation state: in a salt it's usually smaller, and in an alloy it also counts how the atoms share the space.", "Our own script averages the atoms' charges, and gives any maximum of the density on a bond between two like atoms of a non-metal or metalloid to those atoms.", "Electrons between the atoms, as in an electride, count as an atom's unless the density has a maximum there.", "The values leave out spin–orbit coupling.", "The remaining notes are on the crystal's structure and ground state.", "The magnetic orders were compared without spin–orbit coupling, which is strong on Ir, and can change which is lowest.", "r²SCAN+U can choose the wrong magnetic order, or give one to a crystal that really has none."], "caution": "The crystal's structure or ground state is in some doubt; see the notes after the results.", "structure": {"cell": {"a": 5.575, "c": 6.844}, "sites": [["Sr", "1a", 0, 0, 0], ["Sr", "2d", "1/3", "2/3", 0.347], ["Ni", "1b", 0, 0, 0.5], ["Ir", "2d", "1/3", "2/3", 0.833], ["O", "3e", 0.5, 0, 0], ["O", "6i", 0.1704, 0.8296, 0.6721]], "relaxed_in": "r²SCAN+U (U = 2.4 eV on Ni)", "starting_structure": "a calculated one from the Alexandria database"}, "values": {"mean_charges_e": {"Sr": 1.65, "Ni": 1.43, "Ir": 2.05, "O": -1.16}, "mean_basin_volumes_Å3": {"Sr": 15.9, "Ni": 8.0, "Ir": 10.7, "O": 11.9}}, "ground_state": {"method": "r²SCAN+U", "program": "our DFT code", "energy_above_hull_meV_per_atom": 25, "magnetic_order": "ferromagnetic"}, "notes_on_the_results": {"notes": ["The remaining notes are on the crystal's structure and ground state.", "The Ir ions lie on a symmetry axis and, by a rough count from the net moment, may have their d level partly filled, and no run started from a Jahn–Teller distortion that alternates from ion to ion. So r²SCAN+U could have missed a gap that needs such a distortion, or an order of the orbitals or charges.", "The crystal comes out as a metal with its U, which suits insulators: a U favours moments, and an order of charges or orbitals that would open a gap can be missed."]}, "run_times": {"this_property": ["Our DFT code, r²SCAN+U single point with Bader charges (15 atoms, 1,152 k-points, spin-polarised): 56 s on 16 vCPUs (AMD EPYC)."]}}